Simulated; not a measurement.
{"formula": "C24H22N4O8S2", "space_group": "P-1", "property": "effective masses", "method": {"name": "r²SCAN+rVV10 without spin–orbit coupling or phonons, as the bare bands' conductivity masses, averaged over each edge's carriers at 300 K", "program": "The DFT code and BoltzTraP2 26.3.1"}, "notes": ["A carrier's mass is the harmonic mean over directions.", "The distance to the next band is the least at one k-point, among the states within 0.1 eV of the edge.", "A density-of-states mass gives the effective density of states at 300 K, and can lie under the conductivity mass where a band isn't parabolic.", "Values are capped at 50 mₑ. A heavier mass is only rough, and the interpolation's noise can make it far too light.", "Coordinates of k are in the reciprocal axes of the conventional cell.", "The remaining notes are on the crystal's structure and ground state.", "In a crystal of molecules, the gap in r²SCAN+rVV10 was typically 35 to 45% narrower than by G₀W₀ in our tests."], "values": {"electron_mass_mₑ": 31, "electron_masses_by_direction_mₑ": {"at 20° from [101]": 15, "at 10° from [10−1]": 41, "at 6° from the normal to the ac plane": "over 50"}, "electron_density_of_states_mass_mₑ": 13, "effective_density_of_conduction_states_at_300_K_per_cm3": 1.2e+21, "conduction_bottom_at": "Γ", "distance_to_the_next_conduction_band_eV": 1.03, "hole_mass_mₑ": 31, "hole_masses_by_direction_mₑ": {"at 5° from b": 16, "at 16° from [10−1]": "over 50", "at 20° from [111]": "over 50"}, "hole_density_of_states_mass_mₑ": 17, "effective_density_of_valence_states_at_300_K_per_cm3": 1.7e+21, "valence_top_at": "zone-boundary point k = (0.5, 0, 0)", "distance_to_the_next_valence_band_eV": 0.02}, "structure": {"cell": {"a": 8.108, "b": 8.088, "c": 9.656, "alpha": 96.09, "beta": 102.8, "gamma": 109.2}, "sites": [["C", "2i", 0.0165, 0.0656, 0.3207], ["C", "2i", 0.0491, 0.9688, 0.5592], ["C", "2i", 0.0816, 0.8847, 0.7919], ["C", "2i", 0.0841, 0.3893, 0.8221], ["C", "2i", 0.1038, 0.4437, 0.6925], ["C", "2i", 0.2102, 0.942, 0.5544], ["C", "2i", 0.2125, 0.3332, 0.9045], ["C", "2i", 0.2537, 0.4474, 0.6422], ["C", "2i", 0.3023, 0.891, 0.6693], ["C", "2i", 0.3603, 0.3348, 0.8543], ["C", "2i", 0.3798, 0.3928, 0.7265], ["C", "2i", 0.4885, 0.7229, 0.0804], ["H", "2i", -0.0331, 0.39, 0.8583], ["H", "2i", 0.0003, 0.4852, 0.6307], ["H", "2i", 0.042, 0.8643, 0.8903], ["H", "2i", 0.1407, 0.0523, 0.3077], ["H", "2i", 0.1989, 0.2908, 1.0055], ["H", "2i", 0.2679, 0.9616, 0.4642], ["H", "2i", 0.2786, 0.8906, 0.1401], ["H", "2i", 0.2704, 0.4905, 0.542], ["H", "2i", 0.3161, 0.8311, 0.8713], ["H", "2i", 0.3326, 0.077, 0.0968], ["H", "2i", 0.4278, 0.8695, 0.6723], ["O", "2i", 0.2388, 0.9914, 0.128], ["O", "2i", 0.2802, 0.4426, 0.2806], ["O", "2i", 0.4429, 0.7423, 0.4283], ["O", "2i", 0.4821, 0.7857, 0.9671], ["N", "2i", 0.2379, 0.8666, 0.7852], ["N", "2i", 0.3653, 0.7058, 0.1554], ["S", "2i", 0.4133, 0.6193, 0.2969]], "relaxed_in": "r²SCAN+rVV10", "starting_structure": "a measured one from the Crystallography Open Database"}, "ground_state": {"method": "r²SCAN+rVV10", "program": "dft", "energy_above_hull_meV_per_atom": 230, "magnetic_order": "none"}, "notes_on_the_results": {"notes": ["Electrons, whose edge lies at Γ: 14.6 mₑ at 20° from [101], 41.1 at 10° from [10−1] and 200 at 6° from the normal to the ac plane, with a harmonic mean of 30.7. Their density-of-states mass, with all bands and valleys, is 12.9 mₑ. At the edge's own wavevector, the next band lies 1.08 eV higher. Among the states within 0.1 eV of the edge, that vertical distance falls to about 1.03 eV.", "The valence band comes within 0.02 eV of its top at Γ too.", "Holes, whose edge lies at the zone-boundary point k = (0.5, 0, 0): 15.7 mₑ at 5° from b, 55 at 16° from [10−1] and 72 at 20° from [111], with a harmonic mean of 31.3. Their band comes within 0.02 eV of that edge at Γ, where the gap counts as direct. Their density-of-states mass, with all bands and valleys, is 16.6 mₑ. At the edge's own wavevector, the next band lies 0.08 eV lower. Among the states within 0.1 eV of the edge, that vertical distance falls to about 0.02 eV.", "The remaining notes are on the crystal's structure and ground state.", "Its volume ends 7% smaller than in the measured structure from which it began. The calculation leaves out thermal and zero-point expansion."], "on_the_method": {"known_error": "We have no test on crystals of molecules or on bands as narrow as its electrons' and holes', whose masses depend strongly on the functional, and whose real carriers often hop as small polarons."}}, "run_times": {"this_property": ["r²SCAN+rVV10 single point with band energies, 4 runs (60 atoms, 18 k-points): from 25 s (bands at 51 k-points) to 78 s (bands at 320 k-points) on 16 vCPUs, summing to 3.1 min.", "BoltzTraP2, band interpolation and Boltzmann transport (60 atoms, 4 bands, 200 irreducible k-points): 4 s on 4 vCPUs (Intel Xeon).", "Together these used 49 vCPU-minutes."]}}